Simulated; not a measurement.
{"title": "Selective deposition: the packing of a layer of aniline on amorphous HfO₂ with 6.7 OH per nm²", "series": [{"series": "Selective deposition: a layer of aniline on each surface", "what_changes": "the surface"}, {"series": "Selective deposition: a layer of each inhibitor on amorphous HfO₂ with 6.7 OH per nm²", "what_changes": "the inhibitor"}], "layer": "a layer of C₆H₆N from aniline, held by N–Hf bonds, in place of some of the face's OH", "equation": "aniline + OH* → C₆H₆N* + H₂O", "notation": "A star marks what is bound to the surface.", "method": {"slab": "The slab was cut from a glass that the learned potential PET-MAD-S 1.6 quenched from the melt, and that r²SCAN+rVV10 relaxed to zero stress. Its lower part is held, and carries three split water molecules. That potential placed the water, and annealed the slab, and r²SCAN+rVV10 then chose among several forms. For this record DFT relaxed all but the 49 held atoms of the slab's 105 (Hf₂₈H₁₄O₆₃), in a periodic cell of 11.05 by 10.82 Å at 92° (1.19 nm²) that is 32.5 Å high.", "dft": "Plane-wave PAW DFT, with a cutoff of 540 eV (around which the plane waves fade out), the Γ point alone, Gaussian smearing of 0.01 eV and a dipole correction. Each gas is one molecule in a box, at the same cutoff. Structures were converged on r²SCAN+rVV10's own forces, nearly always to 0.04 eV/Å, and to 0.1 unless a doubt says otherwise, by our optimiser, in which a learned potential only chooses the next point. Each energy is then a single point with a search for lower electronic states, magnetic ones included. The values in HSE06-D3(BJ), optB88-vdW, rev-vdW-DF2 and ωB97M-V are such single points on r²SCAN+rVV10's structures, and not those methods' own minima or saddles.", "form": "Its form is the product of a first reaction on the clean face: condensation of its N–H with the face's O–H group. Our rule on r²SCAN+rVV10's rates picked it as the likeliest to last, of the forms that were calculated.", "search": "Molecules were added one at a time, from 477 starts in all, which the potential PET-MAD (PET-MAD-S 1.6, learned from r²SCAN without spin), with D3(BJ) added, relaxed and ranked. In that search each took the lowest site that was left, and the earlier ones kept theirs, though DFT may have preferred other sites at each coverage. The best were also annealed from 450 K with a second learned potential. At each listed coverage DFT took a few steps from the best few of each search, and relaxed the lowest. A lower packing may exist."}, "known_errors": ["This method's transition states missed our check against measurements: r²SCAN+rVV10 put 18 of 19, mostly of small molecules on silicon and metals, lower against the gas than experiments do, and was off by 0.38 eV on average (76% of their mean size, or 3.7 decades in a rate at 250 °C), and rev-vdW-DF2 by 0.30 eV (59%). A second check judged r²SCAN+rVV10's mean errors by pass marks that we fixed beforehand. Its measurements are mostly of small molecules, and its desorptions mostly of weakly bound ones, near 200 K. The 55 free-energy barriers to desorption from metals were 22% off, mostly too high, which passes, but is no better than guessing one value for all (rev-vdW-DF2 was 30% off, mostly too low, and misses). Without Au and Ag r²SCAN+rVV10's error is 32%, which would miss. The 31 on bare oxides and graphite were 18% off, which passes (rev-vdW-DF2 was 29% off, and misses). The 20 prefactors of desorption were 1.5 decades off, mostly too high, which only just passes, but is no better than guessing one value for all. The 16 free-energy barriers to a first reaction on metals were 26% off, mostly too low, which misses (rev-vdW-DF2 was 26% off, mostly too low, and misses). The 14 free-energy barriers to a layer's decomposition on metals were 51% off, mostly too high, which misses, and is no better than guessing one value for all (rev-vdW-DF2 was 50% off, and misses). The worst was four times too high, in a perfect layer that left its fragments no free site, and 3 more layers gave no value. The 10 chances that a precursor reacts at a collision were 4.2 decades off, too high in 8, which misses, and is no better than guessing one value for all (rev-vdW-DF2 was 4.0 decades off, too high in 8, and misses). About half of those references are our estimates from the dose that saturates a face, whereas the calculation is for its best site. The 12 chances that H₂ or CH₄ reacts at a collision with a metal were 1.6 decades off, too high in 12, which passes (rev-vdW-DF2 was 1.0 decades off, too high in 10, and passes). The 43 full layers' densities were 27% off, which misses. On metals the outcome was right for 42 of 43 molecules that react on heating, and 18 of 27 that leave whole, which misses. Another 5 of its slowest cases hadn't ended. No rate was checked for a precursor of Mo, Ru or Hf, on a native oxide, or for any precursor on a layer.", "Of 30 random early layers that were searched again, twice as hard and from another seed, 28 (nine on conductors) were compared in r²SCAN+rVV10, as the other two had since been given another form. The full layer's count changed in 10 (36%), by one molecule in seven and by two in three, so its density is rough. At the same coverage the mean energy of adding moved by 0.05 eV on average (4% of its mean size), either way. The first molecule's moved by over 0.1 eV in five, and by 0.69 eV (32%) at most.", "This is one patch of 1.2 nm² of one glass, whose sites differ from each other and from other patches'.", "Every molecule takes one form, that of the first on the clean face, and counts only if it lies about as close to the face as that. Later reactions, such as further bonds to the face or cross-links, are left out, as are the barriers to adding each molecule. The cell holds a whole number of molecules, so the density comes in steps of 0.84 per nm². A real layer has disorder and gaps that so small a cell can't show.", "Energies are electronic ones, extrapolated to no smearing, with no zero-point, thermal or entropy terms and no spin–orbit coupling. They hold for this slab and coverage, and the slab's size wasn't varied for this case.", "These are calculated steps on ideal slabs, and no forecast of whether or where a film grows, even where the methods agree. A rule that we built on such steps called 22 of 50 published cases of selective deposition rightly (44%), where always saying “no selectivity” gets 25."], "coverages": {"about": "An energy of adding is the equation's, for each molecule that was added since the row before, and is negative where that is favourable. Heights are those of each molecule's top atom above the clean face's four highest heavy atoms. The hidden share and the widest opening (a circle's diameter) are of the molecules' van der Waals spheres, seen from straight above. The spacing is the mean distance to the nearest molecule's foot. Charges are Bader's, for each molecule's largest fragment. All but the energies are r²SCAN+rVV10's.", "in_order": [{"molecules": 0, "per_nm2": 0.0, "protons_on_the_face": {"O–H": 8}, "dipole_e_Å": 0.45, "levels_from_the_vacuum_eV": {"highest_filled": -5.68, "lowest_empty": -1.4}}, {"molecules": 1, "per_nm2": 0.8, "energy_of_adding_eV": {"r²SCAN+rVV10": 0.23, "rev-vdW-DF2": 0.34, "optB88-vdW": 0.24, "HSE06-D3(BJ)": 0.04, "ωB97M-V": 0.19}, "bonds_to_the_face": {"N–Hf": {"for_each_molecule": 1.0, "mean_Å": 2.11}}, "hydrogen_bonds": {"its N–H to the face's O": {"for_each_molecule": 1.0, "mean_Å": 2.1}}, "heights_Å": [3.0], "spacing_Å": 10.8, "hidden_share": 0.27, "widest_opening_Å": 7.9, "charge_e": -0.66, "protons_on_the_face": {"O–H": 7}, "dipole_e_Å": 0.4, "levels_from_the_vacuum_eV": {"highest_filled": -4.82, "lowest_empty": -1.47}}, {"molecules": 2, "per_nm2": 1.7, "bonds_to_the_face": {"N–Hf": {"for_each_molecule": 1.5, "mean_Å": 2.24}}, "hydrogen_bonds": {"its N–H to the face's O": {"for_each_molecule": 0.5, "mean_Å": 2.07}}, "heights_Å": [2.9, 4.1], "spacing_Å": 4.9, "hidden_share": 0.47, "widest_opening_Å": 5.9, "charge_e": -0.65, "protons_on_the_face": {"O–H": 6}, "dipole_e_Å": 0.34, "levels_from_the_vacuum_eV": {"highest_filled": -4.75, "lowest_empty": -1.54}}, {"molecules": 3, "per_nm2": 2.5, "bonds_to_the_face": {"N–Hf": {"for_each_molecule": 1.7, "mean_Å": 2.29}}, "hydrogen_bonds": {"its N–H to the face's O": {"for_each_molecule": 0.3, "mean_Å": 2.08}}, "heights_Å": [3.0, 3.7, 3.9], "spacing_Å": 3.9, "hidden_share": 0.65, "widest_opening_Å": 5.8, "charge_e": -0.67, "protons_on_the_face": {"O–H": 5}, "dipole_e_Å": 0.39, "levels_from_the_vacuum_eV": {"highest_filled": -4.74, "lowest_empty": -1.5}}, {"molecules": 4, "per_nm2": 3.3, "bonds_to_the_face": {"N–Hf": {"for_each_molecule": 1.5, "mean_Å": 2.26}}, "heights_Å": [2.9, 3.8, 3.9, 5.0], "spacing_Å": 3.0, "hidden_share": 0.84, "widest_opening_Å": 2.3, "charge_e": -0.66, "protons_on_the_face": {"O–H": 4}, "dipole_e_Å": 0.35, "levels_from_the_vacuum_eV": {"highest_filled": -4.83, "lowest_empty": -1.57}}, {"molecules": 5, "per_nm2": 4.2, "is": "the full layer", "bonds_to_the_face": {"N–Hf": {"for_each_molecule": 1.6, "mean_Å": 2.26}}, "heights_Å": [3.1, 3.7, 3.9, 3.9, 6.2], "spacing_Å": 2.8, "hidden_share": 0.95, "widest_opening_Å": 1.2, "charge_e": -0.65, "protons_on_the_face": {"O–H": 3}, "dipole_e_Å": 0.19, "levels_from_the_vacuum_eV": {"highest_filled": -4.64, "lowest_empty": -1.8}}, {"molecules": 6, "per_nm2": 5.0, "is": "one more than the full layer", "bonds_to_the_face": {"N–Hf": {"for_each_molecule": 1.7, "mean_Å": 2.28}}, "heights_Å": [3.7, 3.8, 4.2, 4.2, 4.8, 6.3], "spacing_Å": 2.8, "hidden_share": 0.98, "widest_opening_Å": 0.8, "charge_e": -0.65, "protons_on_the_face": {"O–H": 2}, "dipole_e_Å": 0.24, "levels_from_the_vacuum_eV": {"highest_filled": -4.43, "lowest_empty": -1.81}}]}, "full_layer": {"criterion": "By our own criterion the layer is full once further molecules would each gain over 0.6 eV less than the first, on average. That includes 0.1 eV, as its first molecule lies deeper than in the separate calculation on the clean face. The rest is the least limit that we use.", "molecules": 5, "per_nm2": 4.2, "count_by_each_method_among_the_listed_coverages": {"r²SCAN+rVV10": 5, "rev-vdW-DF2": 5, "optB88-vdW": 5, "HSE06-D3(BJ)": 5, "ωB97M-V": 5}}, "values": [{"quantity": "the energy of adding the first molecule", "eV": {"r²SCAN+rVV10": 0.23, "rev-vdW-DF2": 0.34, "optB88-vdW": 0.24, "HSE06-D3(BJ)": 0.04, "ωB97M-V": 0.19}, "agreement": "The slab's 5 methods with dispersion agree on the sign, and span 0.30 eV, or 130% of r²SCAN+rVV10's value."}, {"quantity": "the mean energy of adding a molecule, up to the full layer", "eV": {"r²SCAN+rVV10": 0.38, "rev-vdW-DF2": 0.41, "optB88-vdW": 0.26, "HSE06-D3(BJ)": 0.18, "ωB97M-V": 0.28}, "agreement": "The slab's 5 methods with dispersion agree on the sign, and span 0.23 eV, or 61% of r²SCAN+rVV10's value."}], "structure": {"about": "The full layer as r²SCAN+rVV10 relaxed it, in Å, without the hydrogens on carbon. The vacuum lies along +z.", "cell_in_the_plane": [[11.05, 0.0], [-0.3, 10.82]], "molecules": ["N 6.87 7.48 17.22; C 7.36 8.40 18.12; C 8.72 8.74 18.16; C 9.20 9.67 19.07; C 8.35 10.30 19.97; C 7.00 9.95 19.97; C 6.51 9.02 19.07; H 5.91 7.25 17.47", "N 3.40 -0.14 16.86; C 2.79 0.29 18.06; C 1.45 0.67 18.10; C 0.90 1.24 19.24; C 1.66 1.41 20.39; C 2.99 0.99 20.39; C 3.55 0.44 19.24; H 4.17 -0.78 17.10", "N 5.09 5.63 18.73; C 4.70 5.52 20.05; C 5.51 5.98 21.10; C 5.12 5.84 22.42; C 3.90 5.25 22.75; C 3.09 4.78 21.72; C 3.49 4.90 20.40; H 6.09 5.81 18.67", "N 5.12 2.86 17.70; C 6.37 2.95 18.39; C 6.42 2.77 19.77; C 7.61 2.91 20.46; C 8.79 3.23 19.79; C 8.74 3.40 18.41; C 7.55 3.26 17.71; H 4.43 2.56 18.39", "N 2.73 6.67 17.44; C 1.87 6.91 18.54; C 2.18 7.91 19.47; C 1.36 8.15 20.56; C 0.20 7.40 20.74; C -0.12 6.41 19.81; C 0.71 6.16 18.72; H 3.48 7.36 17.53"], "atoms_of_the_face_that_they_are_bonded_to": "Hf 4.15 4.85 17.01; Hf 2.22 10.07 14.78; Hf 7.47 6.66 15.37; Hf 4.85 1.49 15.91; Hf 1.88 6.80 15.38"}, "notes_on_the_results": {"doubts": ["At 200 °C, with the inhibitor at 100 Pa and what it gives off at 0.1 Pa, this layer's free energy is about 1.2 eV a cell above that of the clean face, by r²SCAN+rVV10 and a lone molecule's thermal terms. So it would fill only with more of the inhibitor, or less of that gas."]}, "run_times": ["search for a layer's packing with the learned potential PET-MAD and D3(BJ), 7 runs (118 to 196 atoms): 344 to 680 s each on 32 vCPUs (AMD EPYC, Intel Xeon).", "r²SCAN+rVV10 relaxation, with the learned potential PET-MAD choosing the steps, 3 runs (105 to 149 atoms): 23 to 209 s each on 16 vCPUs (AMD EPYC, Intel Xeon).", "r²SCAN+rVV10 single point, with a search for lower electronic states, 9 runs (105 to 171 atoms): 104 to 364 s each on 16 vCPUs (AMD EPYC, Intel Xeon).", "anneals by molecular dynamics, and relaxations with a learned potential, and not DFT, 6 runs (116 to 171 atoms): 33 to 91 s each on one shared H100.", "r²SCAN+rVV10 start of a relaxation, with the learned potential PET-MAD choosing the steps, 30 runs (116 to 171 atoms): 60 to 151 s each on 16 vCPUs (AMD EPYC, Intel Xeon).", "r²SCAN+rVV10 relaxation of a molecule in the DFT code, with the learned potential PET-MAD choosing the steps, 2 runs (3 to 14 atoms): 20 to 22 s each on 8 vCPUs (AMD EPYC).", "r²SCAN+rVV10 single point of a molecule in the DFT code, with a search for lower electronic states, 2 runs (3 to 14 atoms): 16 to 36 s each on 8 vCPUs (AMD EPYC).", "search for a layer's weakest molecule with the learned potential PET-MAD and D3(BJ) (170 atoms): 209 s on 16 vCPUs (AMD EPYC).", "rev-vdW-DF2 single point, with a search for lower electronic states, 8 runs (105 to 171 atoms): 49 to 97 s each on 16 vCPUs (AMD EPYC).", "optB88-vdW single point, with a search for lower electronic states, 8 runs (105 to 171 atoms): 69 to 99 s each on 16 vCPUs (AMD EPYC).", "HSE06-D3(BJ) single point, with a search for lower electronic states, 6 runs (105 to 171 atoms): 19 to 21 s each on one H200.", "ωB97M-V single point, with a search for lower electronic states, 6 runs (105 to 160 atoms): 43 to 53 s each on one H200.", "HSE06-D3(BJ) single point, with a search for lower electronic states, 2 runs (127 to 149 atoms): 22 to 24 s each on one H100.", "ωB97M-V single point, with a search for lower electronic states, 2 runs (149 to 171 atoms): 48 s each on one H100.", "rev-vdW-DF2 single point of a molecule in the DFT code, with a search for lower electronic states, 2 runs (3 to 14 atoms): 19 to 21 s each on 8 vCPUs (AMD EPYC).", "optB88-vdW single point of a molecule in the DFT code, with a search for lower electronic states, 2 runs (3 to 14 atoms): 20 to 21 s each on 8 vCPUs (AMD EPYC).", "HSE06-D3(BJ) single point of a molecule in the DFT code, with a search for lower electronic states, 2 runs (3 to 14 atoms): 20 to 27 s each on 8 vCPUs (AMD EPYC).", "ωB97M-V single point of a molecule in the DFT code, with a search for lower electronic states, 2 runs (3 to 14 atoms): 56 to 63 s each on 8 vCPUs (AMD EPYC)."]}